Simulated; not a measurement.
{"formula": "VRhGe", "space_group": "Pnma", "property": "magnetic ordering temperature, exchange couplings and magnons", "method": {"name": "r²SCAN linear response, with a classical Monte Carlo", "program": "The DFT code and UppASD 6.0.2"}, "notes": ["The spins are turned slightly, with all the electrons free to relax, and the energy is mapped on E = −Σ J e·e over pairs of unit vectors, so a positive J favours parallel spins.", "The model leaves out anisotropy, which can hold a collinear order against a small gain.", "The Curie–Weiss temperature is much rougher than an ordering temperature, and can have the wrong sign where couplings compete.", "A coupling's neighbours are the number of such pairs that an atom of its first site has, on average.", "The remaining notes are on the crystal's structure and ground state.", "r²SCAN can give a metal moments that are too large, or that the real one lacks, and can choose the wrong order.", "r²SCAN's large moments on V made several metals' volumes over 5% too large in our tests."], "caution": "Some of these results are doubtful; see the notes after them.", "values": {"neel_temperature_K": null, "mean_field_temperature_K": null, "curie_weiss_temperature_K": -347, "model_keeps_the_order": false, "magnon_bandwidth_meV": null, "mean_spins_with_what_they_induce_μB": {"V": 2.27}, "chief_couplings": [{"pair": "V–V", "distance_Å": 3.11, "neighbours": 2, "spins": "parallel", "J_meV": 19.4}, {"pair": "V–V", "distance_Å": 3.51, "neighbours": 2, "spins": "opposed", "J_meV": -15.6}, {"pair": "V–V", "distance_Å": 3.98, "neighbours": 2, "spins": "parallel", "J_meV": 4.3}, {"pair": "V–V", "distance_Å": 4.88, "neighbours": 2, "spins": "opposed", "J_meV": -15.7}, {"pair": "V–V", "distance_Å": 4.93, "neighbours": 4, "spins": "opposed", "J_meV": -16.8}, {"pair": "V–V", "distance_Å": 5.05, "neighbours": 4, "spins": "parallel", "J_meV": -7.7}, {"pair": "V–V", "distance_Å": 5.36, "neighbours": 4, "spins": "opposed", "J_meV": -7.8}, {"pair": "V–V", "distance_Å": 7.28, "neighbours": 2, "spins": "opposed", "J_meV": 15.6}]}, "structure": {"cell": {"a": 6.022, "b": 3.979, "c": 7.308}, "sites": [["V", "4c", 0.0302, 0.25, 0.1962], ["Rh", "4c", 0.1552, 0.25, 0.5583], ["Ge", "4c", 0.2501, 0.25, 0.8824]], "relaxed_in": "r²SCAN", "starting_structure": "a calculated one from the Open Quantum Materials Database"}, "ground_state": {"method": "r²SCAN", "program": "dft", "energy_above_hull_meV_per_atom": 0, "magnetic_order": "antiferromagnetic"}, "notes_on_the_results": {"notes": ["In this calculation it is a metal.", "All of one atom's couplings add up to: V +110 meV. In such a sum each counts as positive where it favours this order. The model fades them out between 12 and 24 Å, and each sum is of the faded ones, though the chief couplings are given whole. Couplings that aren't listed change these sums markedly. In the model, parallel spins lie 100 meV per spin above this order, with the structure held.", "Cooled in UppASD, the model ends in a spiral or canted state, 31 meV per spin below this order. That gain is 36.2% of the cooled state's energy. In that state the V–V pairs at 4.93 Å that are opposed in this order have a mean cosine of −0.65, and the V–V pairs at 5.05 Å that are parallel in this order have a mean cosine of −0.14.", "In a classical Monte Carlo (UppASD) the cooled state orders at 475 K, against 668 K in mean field. Since that state isn't the collinear order that was calculated, neither of its temperatures is given as a value. Couplings from small turns may not hold so far from the calculated order, so they suggest only that turning some spins would lower it.", "The response is on a k-mesh of 512 points, with a smearing of 0.1 eV.", "A metal's distant couplings converge slowly. In our test on 142 metals of up to 16 atoms, by the force theorem, a k-mesh 1.5 times as fine, with the couplings faded out by 36 Å, changed the mean-field temperature by a median 1%. It changed those stiffnesses and magnon speeds that we would give as values by a median 3%, and one in ten by over 14%, and it reversed the order's stability against small turns in 9 of the metals.", "The remaining notes are on the crystal's structure and ground state.", "Learned potentials relaxed some other structures of this formula and put them higher, and DFT didn't calculate them, so one may still be lower."]}, "run_times": {"this_property": ["r²SCAN single point (12 atoms, 90 k-points, spin-polarised, light settings): 17 s on 4 vCPUs (AMD EPYC).", "r²SCAN single point with exchange couplings (12 atoms, 512 k-points, spin-polarised): 12 min on 16 vCPUs (Intel Xeon).", "UppASD, classical Heisenberg Monte Carlo temperature scan with the model's ground state (4 spins and 2,624 couplings per cell, supercells of some thousands of spins): 8.0 min on 4 vCPUs (AMD EPYC).", "Together these used 3.6 vCPU-hours."]}}